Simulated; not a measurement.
{"reaction": "Zr(OEt)4 + NH3 → Zr(NH2)(OEt)3 + EtOH", "what": "Exchange of OEt in tetraethoxozirconium with NH3, in the gas", "ligands": {"OEt": "ethoxo", "NH2": "amido"}, "about": "Each species is calculated as one uncharged molecule in vacuum, in its lowest form found, whatever its form in a real solid, liquid or vapour. Molecules are chosen to fill series, and some have never been made.", "series": ["Exchange of OEt in M(OEt)4 with NH3, in the gas", "Exchange of X in ZrX4 with NH3, in the gas", "Exchange of OEt in Zr(OEt)4 with a co-reactant, in the gas"], "method": {"program": "The DFT code, in Gaussian basis sets, with all electrons and scalar relativity (X2C).", "structures": "Shapes, conformers and spins were searched with the learned potential OrbMol-v2. The lowest few of each spin were then relaxed in PBE0-D3(BJ), which also gave the harmonic vibrations. That used x2c-TZVPPall on C and H, and the energies' basis on other atoms.", "energies": "Single points on those structures, each with a search for lower electronic states, in x2c-TZVPPall (quadruple zeta from K on) with added diffuse functions, and with no counterpoise correction. Open shells are unrestricted, and so is a singlet where that lowers it. Each species has the spin that is lowest in ωB97M-V, which is the main method. ωB97M(2) is a double hybrid.", "CCSD(T)": "On restricted Hartree–Fock orbitals, in x2c-TZVPPall, plus MP2's change on going to x2c-QZVPPall with added diffuse functions. Hf to Hg instead have cc-pwCVTZ-PP and cc-pwCVQZ-PP, with core potentials. The valence is correlated, with any shells just under it, and the rest is frozen. It isn't extrapolated to a complete basis.", "thermal_terms": "An ideal gas at 1 bar, of rigid rotors with PBE0-D3(BJ)'s unscaled harmonic vibrations. The entropy of modes under about 100 cm⁻¹ is damped by Grimme's formula. Only one conformer counts, so entropies and free energies of floppy molecules are rough. All the methods share these terms, and the spin–orbit shift.", "charges_and_bond_orders": "Intrinsic charges and spin populations come from the DFT code's own form of intrinsic atomic orbitals, and bond orders are Wiberg–Mayer indices in similar orbitals.", "spin_orbit_coupling": "Its shift is that of self-consistent two-component PBE0, in a triple-zeta basis with spin–orbit core potentials on heavy atoms. A light degenerate radical has its first-order lowering instead, and a free F, Cl or Br atom has its hydride's shift plus that lowering (an atom's from the DFT code's built-in PBE atom)."}, "check_against_measurements": "This reaction counts as unchecked, as the check had too few cases like it. On 30 measured exchange enthalpies (nearly all the mean, per ligand, of replacing all of a centre's halides, methyls or hydrides with HF or water), ωB97M-V is off by a mean of 5 kJ/mol (11%), and passes the marks that were set beforehand.", "check_of_the_search": "Of 139 random reactions that were searched again, with 2.5 times the effort and other random starts, 0 of 263 species and 2 of 32 saddles came out over 4 kJ/mol lower. The largest fall in a barrier was 41 kJ/mol (13%). The reaction enthalpies moved by a mean of 0.1 kJ/mol (0.04%). That leaves out 1 whose repeat hadn't ended.", "products_less_reactants": {"enthalpy_at_298_K_kJ_per_mol": {"ωB97M-V": 78.4, "PBE0-D3(BJ)": 77.7, "r²SCAN-D4": 79.8, "ωB97M(2)": 81.1, "CCSD(T)": 81.3}, "agreement": "The 5 values agree on its sign. They span 4 kJ/mol, or 5% of ωB97M-V's.", "its_parts_kJ_per_mol": {"ωB97M-V electronic energy": 81.0, "spin–orbit shift": 0.0, "PBE0-D3(BJ) zero-point energy": 0.0, "heating to 298 K": -2.6}, "PBE0-D3(BJ)_entropy_at_298_K_J_per_mol_K": 42, "ωB97M-V_Gibbs_energy_at_1_bar_kJ_per_mol": {"298 K": 66, "500 K": 54, "700 K": 42}, "D3(BJ)_dispersion's_part_of_PBE0's_value_kJ_per_mol": 2.6}, "barrier": {"path": "One step, in the reactant's spin, in which one molecule of the co-reactant binds to the centre, and passes a hydrogen to the leaving ligand's donor atom. No other mechanism was searched, and one may be faster. Any complex of the two reactants isn't calculated here. Where a Lewis acid meets a base such as NH3 or H2O, the barrier from their complex can be higher by 100 kJ/mol or more.", "search": "It's the lowest found in 48 tries with the learned potential OrbMol-v2, refined in PBE0-D3(BJ). Only the potential's own saddle, which lies close by, was followed downhill to both sides.", "check_against_measurements": "This kind of step is unchecked, as the check had no such case. A check on 9 measured activation energies (of β-hydride elimination from alkyls of B, Al and Ga, and of the decay of SiH4, Si2H6 and GeH4) missed its marks, as only 5 gave a saddle in PBE0. With ωB97M-V added for such saddles, 9 of the same cases give one, and ωB97M-V is off by a mean of 10 kJ/mol (6.3%), and most on Si2H6, whose saddle lies under its products. Its changes between like molecules are 83% off, and too few are clear for a verdict.", "notes": ["In enthalpy the saddle lies below the separate products, so parting those takes more than this barrier."], "from_the_separate_reactants_to_the_saddle_without_tunnelling": {"enthalpy_at_298_K_kJ_per_mol": {"ωB97M-V": 35.7, "PBE0-D3(BJ)": 30.5, "r²SCAN-D4": 26.7, "ωB97M(2)": 38.8, "CCSD(T)": 36.2}, "agreement": "The 5 values agree on its sign. They span 12 kJ/mol, or 34% of ωB97M-V's.", "its_parts_kJ_per_mol": {"ωB97M-V electronic energy": 44.3, "spin–orbit shift": 0.0, "PBE0-D3(BJ) zero-point energy": -3.1, "heating to 298 K": -5.4}, "PBE0-D3(BJ)_entropy_at_298_K_J_per_mol_K": -160, "ωB97M-V_Gibbs_energy_at_1_bar_kJ_per_mol": {"298 K": 83, "500 K": 115, "700 K": 146}, "D3(BJ)_dispersion's_part_of_PBE0's_value_kJ_per_mol": -18.3}, "saddle_in_PBE0-D3(BJ)": {"imaginary_wavenumber_cm⁻¹": 812, "breaking": [{"bond": "N–H", "length_Å": 1.356, "order": 0.39}, {"bond": "Zr–O", "length_Å": 2.275, "order": 0.34}], "forming": [{"bond": "O–H", "length_Å": 1.147, "order": 0.45}, {"bond": "Zr–N", "length_Å": 2.254, "order": 0.53}], "moving_hydrogen's_intrinsic_charge_e": 0.34, "centre's_intrinsic_charge_e": 1.6, "atoms_Å": "Zr 0.000 0.000 0.000; C -2.909 2.093 -1.728; C -2.518 0.640 -1.891; O -1.220 0.407 -1.441; H -3.918 2.267 -2.109; H -2.888 2.379 -0.674; H -2.217 2.739 -2.272; H -3.218 -0.001 -1.340; H -2.582 0.355 -2.949; C 3.701 1.489 -0.865; C 3.020 0.217 -1.324; O 1.707 0.158 -0.883; H 3.702 1.552 0.225; H 3.177 2.363 -1.257; H 4.735 1.522 -1.214; H 3.573 -0.656 -0.953; H 3.036 0.161 -2.420; C 0.355 3.685 0.965; C 0.350 2.567 1.985; O 0.121 1.328 1.392; H 1.143 3.522 0.226; H -0.601 3.730 0.440; H 0.529 4.649 1.448; H -0.427 2.751 2.738; H 1.309 2.541 2.516; C -3.264 0.611 2.051; C -2.389 -0.596 2.294; O -1.730 -0.976 1.111; H -2.658 1.462 1.735; H -3.999 0.402 1.272; H -3.797 0.890 2.963; H -1.657 -0.366 3.080; H -2.999 -1.435 2.648; N 0.325 -2.112 0.717; H -0.912 -1.779 1.161; H 0.392 -2.870 0.051; H 1.041 -2.272 1.415"}}, "rates": {"method": "Transition-state theory for this one path, with no tunnelling or recrossing, for a free precursor molecule in 100 Pa of the co-reactant. It's capped where the step or its reverse would outrun the collisions of hard spheres 5 Å across. Where the two bind by over about 90 kJ/mol, most of the precursor can be held as their complex, and reacts more slowly than this. It's the forward rate alone, in the high-pressure limit, so a small molecule at a reactor's pressure can be far slower, and a surface far faster. The rates aren't checked against measurements, and an error of 10 kJ/mol changes one 8-fold at 300 °C. The methods share their entropies, whose error can be tenfold too, and isn't in the spread.", "200 °C": {"log10_of_the_rate_per_s": {"ωB97M-V": -2.3, "PBE0-D3(BJ)": -1.7, "r²SCAN-D4": -1.3, "ωB97M(2)": -2.6, "CCSD(T)": -2.3}, "spread_across_methods_in_powers_of_ten": 1.3, "in_ωB97M-V": {"set_by": "the saddle", "ΔH_kJ_per_mol": 36, "log10_of_the_prefactor_of_exp(−ΔH/RT)_per_s": 1.8}}, "300 °C": {"log10_of_the_rate_per_s": {"ωB97M-V": -1.5, "PBE0-D3(BJ)": -1.0, "r²SCAN-D4": -0.6, "ωB97M(2)": -1.8, "CCSD(T)": -1.5}, "spread_across_methods_in_powers_of_ten": 1.1, "in_ωB97M-V": {"set_by": "the saddle", "ΔH_kJ_per_mol": 37, "log10_of_the_prefactor_of_exp(−ΔH/RT)_per_s": 1.9}}, "400 °C": {"log10_of_the_rate_per_s": {"ωB97M-V": -0.9, "PBE0-D3(BJ)": -0.5, "r²SCAN-D4": -0.2, "ωB97M(2)": -1.1, "CCSD(T)": -0.9}, "spread_across_methods_in_powers_of_ten": 0.9, "in_ωB97M-V": {"set_by": "the saddle", "ΔH_kJ_per_mol": 38, "log10_of_the_prefactor_of_exp(−ΔH/RT)_per_s": 2.1}}}, "species": [{"species": "Zr(OEt)4", "name": "tetraethoxozirconium", "formula": "C8H20O4Zr", "spin": "singlet", "starts_relaxed": {"by the learned potential": 48, "by DFT, until clearly higher": 2}, "in_PBE0-D3(BJ)": {"bonds_to_the_centre": [{"ligand": "OEt", "count": 4, "distances_Å": {"Zr–O": 1.926}, "bond_order": 0.95, "relaxed_force_constant_N_per_m": 368, "ligand's_intrinsic_charge_e": -0.4}], "angles_degrees": {"O–Zr–O": [109, 110]}, "centre's_charge_e": {"intrinsic": 1.6, "Bader": 2.65}, "dipole_moment_D": 0.06, "highest_filled_level_eV": -7.4, "orbital_gap_eV": 7.14, "zero_point_energy_kJ_per_mol": 734.0, "entropy_at_298_K_J_per_mol_K": 624, "strongest_harmonic_infrared_bands_[cm⁻¹,km/mol]": [[536, 164], [546, 189], [1201, 2198], [3003, 368], [3126, 266]], "atoms_Å": "Zr 0.000 0.000 0.000; C -3.234 1.405 -1.991; C -1.770 1.724 -2.206; O -0.959 1.030 -1.315; H -3.857 1.956 -2.699; H -3.418 0.337 -2.128; H -3.540 1.676 -0.979; H -1.480 1.468 -3.233; H -1.602 2.801 -2.085; C 3.617 -1.655 -0.753; C 2.294 -1.900 -1.446; O 1.275 -1.139 -0.887; H 3.550 -1.917 0.305; H 3.899 -0.603 -0.826; H 4.408 -2.257 -1.207; H 2.030 -2.963 -1.380; H 2.382 -1.659 -2.513; C 3.195 1.831 1.665; C 1.727 2.000 1.995; O 0.928 1.191 1.197; H 3.505 0.795 1.814; H 3.387 2.098 0.624; H 3.809 2.470 2.304; H 1.432 3.048 1.857; H 1.551 1.754 3.050; C -3.525 -1.793 0.758; C -2.260 -1.822 1.590; O -1.243 -1.082 0.999; H -3.879 -0.768 0.635; H -3.340 -2.212 -0.233; H -4.314 -2.377 1.237; H -2.463 -1.422 2.592; H -1.923 -2.858 1.722"}}, {"species": "NH3", "name": "ammonia", "formula": "H3N", "smiles": "N", "spin": "singlet"}, {"species": "Zr(NH2)(OEt)3", "name": "amidotriethoxozirconium", "formula": "C6H17NO3Zr", "spin": "singlet", "starts_relaxed": {"by the learned potential": 48, "by DFT, until clearly higher": 3}, "in_PBE0-D3(BJ)": {"bonds_to_the_centre": [{"ligand": "NH2", "count": 1, "distances_Å": {"Zr–N": 2.054}, "bond_order": 0.97, "relaxed_force_constant_N_per_m": 286, "ligand's_intrinsic_charge_e": -0.4}, {"ligand": "OEt", "count": 3, "distances_Å": {"Zr–O": 1.925}, "bond_order": 0.98, "relaxed_force_constant_N_per_m": 352, "ligand's_intrinsic_charge_e": -0.39}], "angles_degrees": {"N–Zr–O": [108, 111], "O–Zr–O": [108, 114]}, "centre's_charge_e": {"intrinsic": 1.58, "Bader": 2.6}, "dipole_moment_D": 0.92, "highest_filled_level_eV": -6.71, "orbital_gap_eV": 6.41, "zero_point_energy_kJ_per_mol": 614.2, "entropy_at_298_K_J_per_mol_K": 588, "strongest_harmonic_infrared_bands_[cm⁻¹,km/mol]": [[614, 207], [1196, 1221], [1245, 240], [3005, 283], [3125, 200]], "atoms_Å": "Zr 0.000 0.000 0.000; N -1.745 0.243 1.056; H -2.343 -0.499 1.390; H -2.152 1.126 1.331; C 1.609 -3.120 -1.725; C 0.132 -2.787 -1.737; O -0.145 -1.643 -0.993; H 1.957 -3.282 -0.703; H 1.804 -4.024 -2.305; H 2.190 -2.303 -2.158; H -0.443 -3.625 -1.327; H -0.211 -2.638 -2.768; C 1.904 1.895 -2.817; C 0.759 2.478 -2.016; O 0.242 1.555 -1.112; H 2.717 1.589 -2.154; H 2.296 2.630 -3.523; H 1.571 1.021 -3.380; H -0.042 2.804 -2.692; H 1.099 3.366 -1.470; C 3.207 -1.659 1.964; C 2.505 -0.329 2.139; O 1.518 -0.145 1.179; H 3.982 -1.789 2.723; H 3.674 -1.720 0.979; H 2.495 -2.482 2.057; H 3.235 0.488 2.066; H 2.058 -0.271 3.139"}}, {"species": "EtOH", "name": "ethanol", "formula": "C2H6O", "smiles": "CCO", "spin": "singlet"}], "run_times": ["search over shapes, conformers and spins, with the learned potential OrbMol-v2, 4 runs (4 to 33 atoms): 11 to 376 s each on 4 vCPUs (AMD EPYC).", "PBE0-D3(BJ) relaxations and vibrations, in the DFT code, 2 runs (28 to 33 atoms): 525 to 728 s each on 16 vCPUs (AMD EPYC).", "single points in four functionals, with PBE0's charges and bond orders, in the DFT code, 3 runs (28 to 37 atoms): 133 to 284 s each on 16 vCPUs (AMD EPYC).", "PBE0-D3(BJ) relaxations and vibrations, in the DFT code, 2 runs (4 to 9 atoms): 7 to 13 s each on 4 vCPUs (AMD EPYC).", "single points in four functionals, with PBE0's charges and bond orders, in the DFT code, 2 runs (4 to 9 atoms): 15 to 28 s each on 4 vCPUs (AMD EPYC).", "PBE0 single points without and with spin–orbit coupling, in the DFT code, 2 runs (33 to 37 atoms): 30 to 37 s each on 16 vCPUs (AMD EPYC).", "CCSD(T) in a triple-zeta basis, and MP2 in a quadruple-zeta one, in the DFT code, 2 runs (28 to 33 atoms): 50 to 59 s each on one H200.", "PBE0 single points without and with spin–orbit coupling, in the DFT code, 2 runs (4 to 9 atoms): 3 to 4 s each on 4 vCPUs (AMD EPYC).", "CCSD(T) in a triple-zeta basis, and MP2 in a quadruple-zeta one, in the DFT code (4 atoms): 3 s on 4 vCPUs (AMD EPYC).", "PBE0 single points without and with spin–orbit coupling, in the DFT code (28 atoms): 38 s on 8 vCPUs (AMD EPYC).", "CCSD(T) in a triple-zeta basis, and MP2 in a quadruple-zeta one, in the DFT code (9 atoms): 7 s on 8 vCPUs (AMD EPYC).", "search for the saddle point, with the learned potential OrbMol-v2 (37 atoms): 1,980 s on 4 vCPUs (AMD EPYC).", "PBE0-D3(BJ) saddle search and vibrations, in the DFT code (37 atoms): 358 s on 16 vCPUs (AMD EPYC).", "CCSD(T) in a triple-zeta basis, and MP2 in a quadruple-zeta one, in the DFT code (37 atoms): 120 s on one H100."]}